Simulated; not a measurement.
{"formula": "FeCmO3", "space_group": "Pnma", "property": "band gap", "method": {"name": "HSE06, without phonons or spin–orbit coupling, but for the values that name the coupling", "program": "dft", "known_error": "We have no test on such magnets, and in our tests on four magnetic dioxides of actinides HSE06 missed the measured gap by 0.3 eV on average."}, "notes": ["Excitations within a partly filled d shell can absorb light far below this gap.", "That is with the moments along c, and is only an estimate, since a magnet's band edges may be other states in the two methods.", "Coordinates of k are in the reciprocal axes of the conventional cell.", "The remaining notes are on the crystal's structure and ground state.", "Nearly all the compounds of Cm from which the hull is built are copies of like elements' compounds, so a missing competing phase is likelier than usual.", "r²SCAN+U can choose the wrong magnetic order, or give one to a crystal that really has none."], "values": {"band_gap_eV": 3.66, "gap_type": "direct", "valence_top_at": "zone-boundary point k = (0, 0.5, 0.5)", "conduction_bottom_at": "zone-boundary point k = (0, 0.5, 0.5)", "least_direct_gap_eV": 3.66, "band_gap_with_spin_orbit_eV": 3.23, "sizes_of_the_largest_moments_within_atomic_spheres_μB": {"Cm": 6.41, "Fe": 3.99}}, "structure": {"cell": {"a": 5.629, "b": 7.763, "c": 5.42}, "sites": [["Fe", "4a", 0, 0, 0], ["Cm", "4c", 0.0571, 0.25, 0.4854], ["O", "4c", 0.4718, 0.25, 0.595], ["O", "8d", 0.2032, 0.55, 0.7023]], "relaxed_in": "r²SCAN+U (U = 2.5 eV on Fe)", "starting_structure": "a guess, made by putting other elements into another crystal's structure, with its cell estimated from like compounds, by learned potentials and a fit to DFT's volumes"}, "ground_state": {"method": "r²SCAN+U", "program": "dft", "energy_above_hull_meV_per_atom": 0, "band_gap_eV": 2.56, "band_gap_with_spin_orbit_eV": 2.13, "magnetic_order": "antiferromagnetic"}, "notes_on_the_results": {"notes": ["The gap with spin–orbit coupling is HSE06's, less the 0.43 eV that the coupling takes from the gap in r²SCAN+U on this structure."]}, "run_times": {"this_property": ["HSE06 single point with band energies (20 atoms, 36 k-points, bands at 9 k-points, spin-polarised): 11 min on 16 vCPUs (Intel Xeon)."]}}